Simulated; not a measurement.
{"series": "Responses to fields and strains: Al0.75Sc0.25N with 4 X on cation sites and 4 Zr on cation sites, in a cell of 48 formula units, stress-free", "what_changes": "the element X", "about": "These values are gathered from the members' own records, and the series may have further members that aren't given here. A pair of members is compared in the methods that have both. The methods disagree on it if two put it in opposite orders, each by more than any stated margin, and it's otherwise too close to tell if one is within that margin. Signs are counted likewise. A percentage is null where the mean size is within the margin. Agreement between methods doesn't show that they're right.", "quantities": [{"quantity": "the wurtzite phase's static permittivity along c", "methods_and_checks": ["DFT, for one domain at 0 K, from structures that the learned potential PET-MAD proposed. Each functional has its own relaxations. Against measurements, the static permittivity of stress-free cells in r²SCAN+rVV10 had errors of −35 to +15% (9 values) in AlN and its alloys."], "members": [{"member": "Mg", "r²SCAN+rVV10": 14.07, "r²SCAN": 14.01, "PBEsol": 15.39, "LDA": 15.29, "HSE06": 13.98}, {"member": "Ca", "r²SCAN+rVV10": 14.58, "r²SCAN": 14.55, "PBEsol": 15.92, "LDA": 15.85, "HSE06": 14.47}, {"member": "Zn", "r²SCAN+rVV10": 14.34, "r²SCAN": 14.33, "PBEsol": 15.59, "LDA": 15.4, "HSE06": 14.21}], "agreement": {"margin": 0.05, "all methods": {"on_each_member's_sign": {"agree": 3, "disagree": 0}, "on_each_pair's_order": {"agree": 3, "disagree": 0}}, "r²SCAN against r²SCAN+rVV10": {"on_each_member's_sign": {"agree": 3, "disagree": 0}, "on_each_pair's_order": {"agree": 3, "disagree": 0}, "mean_difference": -0.0333, "mean_absolute_difference_as_percent_of_the_mean_size": 0.2, "mean_absolute_difference_in_changes_between_members_as_percent_of_their_mean_size": 9.8}, "PBEsol against r²SCAN+rVV10": {"on_each_member's_sign": {"agree": 3, "disagree": 0}, "on_each_pair's_order": {"agree": 3, "disagree": 0}, "mean_difference": 1.3, "mean_absolute_difference_as_percent_of_the_mean_size": 9.1, "mean_absolute_difference_in_changes_between_members_as_percent_of_their_mean_size": 17.6}, "LDA against r²SCAN+rVV10": {"on_each_member's_sign": {"agree": 3, "disagree": 0}, "on_each_pair's_order": {"agree": 3, "disagree": 0}, "mean_difference": 1.18, "mean_absolute_difference_as_percent_of_the_mean_size": 8.3, "mean_absolute_difference_in_changes_between_members_as_percent_of_their_mean_size": 41.2}, "HSE06 against r²SCAN+rVV10": {"on_each_member's_sign": {"agree": 3, "disagree": 0}, "on_each_pair's_order": {"agree": 3, "disagree": 0}, "mean_difference": -0.11, "mean_absolute_difference_as_percent_of_the_mean_size": 0.8, "mean_absolute_difference_in_changes_between_members_as_percent_of_their_mean_size": 7.8}}}, {"quantity": "the wurtzite phase's e33, in C/m²", "methods_and_checks": ["DFT, for one domain at 0 K, from structures that the learned potential PET-MAD proposed. Each functional has its own relaxations. Against measurements, the constants e of stress-free cells in r²SCAN+rVV10 had errors of −13 to +24% (14 values) in AlN and its alloys."], "members": [{"member": "Mg", "r²SCAN+rVV10": 2.75, "r²SCAN": 2.63, "PBEsol": 3.02, "LDA": 3.22, "HSE06": 2.78}, {"member": "Ca", "r²SCAN+rVV10": 2.63, "r²SCAN": 2.53, "PBEsol": 2.88, "LDA": 3.08, "HSE06": 2.65}, {"member": "Zn", "r²SCAN+rVV10": 2.6, "r²SCAN": 2.49, "PBEsol": 2.83, "LDA": 2.99, "HSE06": 2.62}], "agreement": {"margin": 0.015, "all methods": {"on_each_member's_sign": {"agree": 3, "disagree": 0}, "on_each_pair's_order": {"agree": 3, "disagree": 0}}, "r²SCAN against r²SCAN+rVV10": {"on_each_member's_sign": {"agree": 3, "disagree": 0}, "on_each_pair's_order": {"agree": 3, "disagree": 0}, "mean_difference": -0.11, "mean_absolute_difference_as_percent_of_the_mean_size": 4.1, "mean_absolute_difference_in_changes_between_members_as_percent_of_their_mean_size": 13.3}, "PBEsol against r²SCAN+rVV10": {"on_each_member's_sign": {"agree": 3, "disagree": 0}, "on_each_pair's_order": {"agree": 3, "disagree": 0}, "mean_difference": 0.25, "mean_absolute_difference_as_percent_of_the_mean_size": 9.4, "mean_absolute_difference_in_changes_between_members_as_percent_of_their_mean_size": 26.7}, "LDA against r²SCAN+rVV10": {"on_each_member's_sign": {"agree": 3, "disagree": 0}, "on_each_pair's_order": {"agree": 3, "disagree": 0}, "mean_difference": 0.437, "mean_absolute_difference_as_percent_of_the_mean_size": 16.4, "mean_absolute_difference_in_changes_between_members_as_percent_of_their_mean_size": 53.3}, "HSE06 against r²SCAN+rVV10": {"on_each_member's_sign": {"agree": 3, "disagree": 0}, "on_each_pair's_order": {"agree": 3, "disagree": 0}, "mean_difference": 0.0233, "mean_absolute_difference_as_percent_of_the_mean_size": 0.9, "mean_absolute_difference_in_changes_between_members_as_percent_of_their_mean_size": 6.7}}}, {"quantity": "the wurtzite phase's d33 with its plane clamped, in pm/V", "methods_and_checks": ["DFT, for one domain at 0 K, from structures that the learned potential PET-MAD proposed. Each functional has its own relaxations. Against measurements, the constants d of stress-free cells in r²SCAN+rVV10 had errors of −22 to +28% (9 values) in AlN and its alloys."], "members": [{"member": "Mg", "r²SCAN+rVV10": 14.59, "r²SCAN": 13.63, "PBEsol": 18.74, "LDA": 19.97, "HSE06": 14.88}, {"member": "Ca", "r²SCAN+rVV10": 13.85, "r²SCAN": 13.2, "PBEsol": 17.52, "LDA": 18.51, "HSE06": 14.13}, {"member": "Zn", "r²SCAN+rVV10": 12.61, "r²SCAN": 11.91, "PBEsol": 15.66, "LDA": 16.25, "HSE06": 12.91}], "agreement": {"margin": 0.05, "all methods": {"on_each_member's_sign": {"agree": 3, "disagree": 0}, "on_each_pair's_order": {"agree": 3, "disagree": 0}}, "r²SCAN against r²SCAN+rVV10": {"on_each_member's_sign": {"agree": 3, "disagree": 0}, "on_each_pair's_order": {"agree": 3, "disagree": 0}, "mean_difference": -0.77, "mean_absolute_difference_as_percent_of_the_mean_size": 5.6, "mean_absolute_difference_in_changes_between_members_as_percent_of_their_mean_size": 15.7}, "PBEsol against r²SCAN+rVV10": {"on_each_member's_sign": {"agree": 3, "disagree": 0}, "on_each_pair's_order": {"agree": 3, "disagree": 0}, "mean_difference": 3.62, "mean_absolute_difference_as_percent_of_the_mean_size": 26.5, "mean_absolute_difference_in_changes_between_members_as_percent_of_their_mean_size": 55.6}, "LDA against r²SCAN+rVV10": {"on_each_member's_sign": {"agree": 3, "disagree": 0}, "on_each_pair's_order": {"agree": 3, "disagree": 0}, "mean_difference": 4.56, "mean_absolute_difference_as_percent_of_the_mean_size": 33.3, "mean_absolute_difference_in_changes_between_members_as_percent_of_their_mean_size": 87.9}, "HSE06 against r²SCAN+rVV10": {"on_each_member's_sign": {"agree": 3, "disagree": 0}, "on_each_pair's_order": {"agree": 3, "disagree": 0}, "mean_difference": 0.29, "mean_absolute_difference_as_percent_of_the_mean_size": 2.1, "mean_absolute_difference_in_changes_between_members_as_percent_of_their_mean_size": 1.0}}}, {"quantity": "the wurtzite phase's thickness coupling kt², in %", "methods_and_checks": ["DFT, for one domain at 0 K, from structures that the learned potential PET-MAD proposed. Each functional has its own relaxations. Against measurements, the coupling of stress-free cells in r²SCAN+rVV10 had errors of −4 to +94% (7 values) in AlN and its alloys."], "members": [{"member": "Mg", "r²SCAN+rVV10": 24.4, "r²SCAN": 22.4, "PBEsol": 29.3, "LDA": 32.2, "HSE06": 25.0}, {"member": "Ca", "r²SCAN+rVV10": 22.0, "r²SCAN": 20.6, "PBEsol": 26.4, "LDA": 28.9, "HSE06": 22.6}, {"member": "Zn", "r²SCAN+rVV10": 20.5, "r²SCAN": 19.0, "PBEsol": 24.3, "LDA": 26.3, "HSE06": 21.2}], "agreement": {"margin": 0.15, "all methods": {"on_each_member's_sign": {"agree": 3, "disagree": 0}, "on_each_pair's_order": {"agree": 3, "disagree": 0}}, "r²SCAN against r²SCAN+rVV10": {"on_each_member's_sign": {"agree": 3, "disagree": 0}, "on_each_pair's_order": {"agree": 3, "disagree": 0}, "mean_difference": -1.63, "mean_absolute_difference_as_percent_of_the_mean_size": 7.3, "mean_absolute_difference_in_changes_between_members_as_percent_of_their_mean_size": 15.4}, "PBEsol against r²SCAN+rVV10": {"on_each_member's_sign": {"agree": 3, "disagree": 0}, "on_each_pair's_order": {"agree": 3, "disagree": 0}, "mean_difference": 4.37, "mean_absolute_difference_as_percent_of_the_mean_size": 19.6, "mean_absolute_difference_in_changes_between_members_as_percent_of_their_mean_size": 28.2}, "LDA against r²SCAN+rVV10": {"on_each_member's_sign": {"agree": 3, "disagree": 0}, "on_each_pair's_order": {"agree": 3, "disagree": 0}, "mean_difference": 6.83, "mean_absolute_difference_as_percent_of_the_mean_size": 30.6, "mean_absolute_difference_in_changes_between_members_as_percent_of_their_mean_size": 51.3}, "HSE06 against r²SCAN+rVV10": {"on_each_member's_sign": {"agree": 3, "disagree": 0}, "on_each_pair's_order": {"agree": 3, "disagree": 0}, "mean_difference": 0.633, "mean_absolute_difference_as_percent_of_the_mean_size": 2.8, "mean_absolute_difference_in_changes_between_members_as_percent_of_their_mean_size": 2.6}}}, {"quantity": "the wurtzite phase's C33, in GPa", "methods_and_checks": ["DFT, for one domain at 0 K, from structures that the learned potential PET-MAD proposed. Each functional has its own relaxations. Against measurements, the stiffness of stress-free cells in r²SCAN+rVV10 had errors of −16 to +14% (19 values) in AlN and its alloys."], "members": [{"member": "Mg", "r²SCAN+rVV10": 189.0, "r²SCAN": 193.0, "PBEsol": 161.0, "LDA": 161.0, "HSE06": 187.0}, {"member": "Ca", "r²SCAN+rVV10": 190.0, "r²SCAN": 192.0, "PBEsol": 164.0, "LDA": 166.0, "HSE06": 188.0}, {"member": "Zn", "r²SCAN+rVV10": 206.0, "r²SCAN": 209.0, "PBEsol": 181.0, "LDA": 184.0, "HSE06": 203.0}], "agreement": {"margin": 1.5, "all methods": {"on_each_member's_sign": {"agree": 3, "disagree": 0}, "on_each_pair's_order": {"agree": 2, "disagree": 0, "too_close_to_tell": 1}}, "r²SCAN against r²SCAN+rVV10": {"on_each_member's_sign": {"agree": 3, "disagree": 0}, "on_each_pair's_order": {"agree": 2, "disagree": 0, "too_close_to_tell": 1}, "mean_difference": 3.0, "mean_absolute_difference_as_percent_of_the_mean_size": 1.5, "mean_absolute_difference_in_changes_between_members_as_percent_of_their_mean_size": 11.8}, "PBEsol against r²SCAN+rVV10": {"on_each_member's_sign": {"agree": 3, "disagree": 0}, "on_each_pair's_order": {"agree": 2, "disagree": 0, "too_close_to_tell": 1}, "mean_difference": -26.3, "mean_absolute_difference_as_percent_of_the_mean_size": 13.5, "mean_absolute_difference_in_changes_between_members_as_percent_of_their_mean_size": 17.6}, "LDA against r²SCAN+rVV10": {"on_each_member's_sign": {"agree": 3, "disagree": 0}, "on_each_pair's_order": {"agree": 2, "disagree": 0, "too_close_to_tell": 1}, "mean_difference": -24.7, "mean_absolute_difference_as_percent_of_the_mean_size": 12.6, "mean_absolute_difference_in_changes_between_members_as_percent_of_their_mean_size": 35.3}, "HSE06 against r²SCAN+rVV10": {"on_each_member's_sign": {"agree": 3, "disagree": 0}, "on_each_pair's_order": {"agree": 2, "disagree": 0, "too_close_to_tell": 1}, "mean_difference": -2.33, "mean_absolute_difference_as_percent_of_the_mean_size": 1.2, "mean_absolute_difference_in_changes_between_members_as_percent_of_their_mean_size": 5.9}}}]}